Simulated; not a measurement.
{"fragment": "SiCl2SiCl3", "formula": "Si2Cl5", "covered_by": "Si*, 3 in the cell, or 2.6 a nm²", "face": "NiSi(111)", "about": "Part of a network of reactions for the thermal atomic layer deposition of NiSi on itself. The slab was cut from the crystal at rev-vdW-DF2's lattice (a = 5.156, b = 3.364, c = 5.600 Å), and is 8.2 Å thick, with its lowest 57% of atoms held and Ni and Si outermost. In rev-vdW-DF2 it had the lowest surface energy, by only 1 to 3%, of 39 endings of 9 low-index faces that aren't polar, each in its smallest cell, at chemical potentials midway between those of the film's equilibria with its two neighbouring solids. In rev-vdW-DF2's tests of this slab with Cl, CO and an adatom, a finer k-mesh than the energies' moved an energy of adsorption by up to 0.01 eV (0.8%), a wider cell (where the site was the same) by 0.009 eV (0.7%), and more held layers by 0.03 eV (2.3%), where the percentages are of those energies' mean size.", "method": "Plane-wave PAW DFT in our DFT code. rev-vdW-DF2 made the structures and vibrations, from starts that learned potentials proposed, and r²SCAN+rVV10, optB88-vdW and RPBE are single points on those structures. optB88-vdW is close kin to rev-vdW-DF2, so their agreement shows little. RPBE has no dispersion, so it binds large fragments too weakly, to the slab and to each other. A star marks what is adsorbed. Energies are electronic, with no zero-point energy unless they say so. PET-MAD ran with D3 dispersion. The slab is Ni42Si48, with its lowest 51 atoms held, in a cell of 1.16 nm² by 27.5 Å, with a dipole correction. Its k-mesh is 2×2 shifted for structures and 3×3 shifted for energies, which are extrapolated from a Gaussian smearing of 0.2 eV. Each energy had a search for lower electronic states. rev-vdW-DF2's also tested for a magnet, and the other methods have spin only where it found one. In a bond or a structure the slab's atoms are marked (s) and the layer's (l), and z is from the slab's highest atom under the layer alone. Atoms count as bonded within 1.22 times the sum of their covalent radii plus 0.1 Å, and hollows of different stacking aren't told apart. Wavenumbers are with the slab held still, so by the reduced mass the stretch of a bond to one of its atoms is too low, by up to about half where that atom is much the lighter. The layer is held still too, so the stretch of a heavy atom's bond to one of its light atoms can be several times too low. The layer serves as the surface. Its atoms stay near their places in the lowest arrangement found in which all touch the slab, and none of the slab's moves by over about 1.8 Å. Each energy is taken against that layer alone. Whatever the equation names is added to the whole layer. Whether such a layer would form, or last at a process's temperature, isn't tested here.", "the_layer_alone_in_rev-vdW-DF2": {"copies_by_their_bonds": {"Si to 2 Ni and 3 Si": 3}}, "known_errors": ["Against 9 binding energies of H, O and small molecules on Ru, Rh and Ir, derived from measurements, the mean absolute error was 0.33 eV (29% of the mean size) in rev-vdW-DF2, 0.49 (43%) in r²SCAN+rVV10, 0.33 (29%) in optB88-vdW and 0.29 (25%) in RPBE. In rev-vdW-DF2, all of them were too strong. RPBE's error is mostly that of NH₃ and two alkanes, which it binds too weakly or not at all. In rev-vdW-DF2, 7 differences between them of over 0.2 eV (0.61 on average) were 25% off, and 100% had the right sign. So rev-vdW-DF2 missed our pass mark (0.2 eV and 25%, with differences under 50% off and 85% right in sign). Trends between faces are barely tested. No measured case had a halogen, a precursor or a large ligand, or was on Mo or a compound.", "That check is of clean faces. Among spectators only two values were checked, water's binding among O on Ru and CO's barrier to burning among O on Rh (with 0.44 of a layer, against the measured 0.5), and the mean absolute error was 0.18 eV (20% of the mean size) in rev-vdW-DF2, 0.33 (37%) in r²SCAN+rVV10, 0.18 (21%) in optB88-vdW and 0.27 (30%) in RPBE. These are too few for a pass.", "A lower arrangement may exist. A fragment that is no step's reactant has seldom had such a start.", "Of 161 random states and tops on covered faces, a search twice as long from another seed found one lower by over 0.1 eV for 29 (18%), by 1.12 eV at most, and only a higher one for 25. It found one for 1 of the 2 that had none.", "In 14 random cases with no spin in the narrower cells, VASP's r²SCAN+rVV10 gave the saddles' heights over their two ends within 0.008 eV of this program's on average (1.0% of their mean size), and 0.04 eV at worst."], "search": "The learned potential PET-MAD relaxed 112 starts, and then 96 changes to the lowest. Another learned potential relaxed the lowest again, with more starts. DFT relaxed 5 of the proposed structures.", "reaction": "5 HCl(g) + 2 SiH4(g) → SiCl2SiCl3* + 6.5 H2(g)", "its_energy_eV": {"covered": {"rev-vdW-DF2": -4.98, "r²SCAN+rVV10": -5.16, "optB88-vdW": -5.25, "RPBE": -3.46, "range": "1.79 eV, 38% of their mean size (0.27 eV without RPBE)", "signs": "agree"}, "clean": {"rev-vdW-DF2": -5.33, "r²SCAN+rVV10": -5.53, "optB88-vdW": -5.59, "RPBE": -3.65}}, "rise_from_the_clean_face_eV": {"rev-vdW-DF2": 0.35, "r²SCAN+rVV10": 0.37, "optB88-vdW": 0.34, "RPBE": 0.19, "range": "0.18 eV, 58% of their mean size (0.03 eV without RPBE)", "signs": "agree"}, "in_rev-vdW-DF2": {"bonded": "Si to 1 Si", "bonded_on_the_clean_face": "Si to 1 Si", "bonds_to_the_slab_Å": {"Si2–Si(l)": [2.35]}, "own_bonds_Å": {"Cl1–Si2": 2.07, "Si2–Cl3": 2.07, "Si2–Si4": 2.35, "Si4–Cl5": 2.06, "Si4–Cl6": 2.05, "Si4–Cl7": 2.06}, "bader_charge_e": -0.17, "bader_charges_e": {"Cl1": -0.73, "Si2": 1.42, "Cl3": -0.73, "Si4": 2.04, "Cl5": -0.73, "Cl6": -0.71, "Cl7": -0.73}, "work_function_eV": {"the_layer_alone": 4.85, "with_it": 5.07}, "wavenumbers_cm-1": "7 17 22 28 41 56 84 88 97 118 135 170 185 201 270 367 478 534 548 551 578", "structure_Å": "Cl1 0.00 0.00 3.29; Si2 -1.91 -0.59 2.75; Cl3 -3.23 0.92 3.24; Si4 -2.49 -2.50 4.00; Cl5 -4.36 -3.10 3.40; Cl6 -2.49 -2.17 6.03; Cl7 -1.15 -4.00 3.56; Si(l) -1.93 -1.31 0.51"}, "run_times": ["a search for a fragment's layers with the learned potential PET-MAD (111 atoms): 1,681 s on 16 vCPUs (AMD EPYC).", "anneals by molecular dynamics, and relaxations with a learned potential, and not DFT (93 atoms): 109 s on one shared H100.", "relaxations with a learned potential, and not DFT, 2 runs (93 to 100 atoms): 1 to 16 s each on one shared H100.", "rev-vdW-DF2 relaxation of a slab in our DFT code, 7 runs (93 to 100 atoms): 56 to 709 s each on 16 vCPUs (AMD EPYC, Intel Xeon).", "rev-vdW-DF2 single point on a slab in our DFT code, with a search for lower electronic states, 4 runs (93 to 100 atoms): 30 to 416 s each on 16 vCPUs (AMD EPYC).", "a search for a fragment's poses with the learned potential PET-MAD (100 atoms): 792 s on 16 vCPUs (Intel Xeon).", "r²SCAN+rVV10 single point on a slab in our DFT code, with a search for lower electronic states, 2 runs (93 to 100 atoms): 265 to 434 s each on 16 vCPUs (Intel Xeon).", "optB88-vdW single point on a slab in our DFT code, with a search for lower electronic states, 2 runs (93 to 100 atoms): 59 to 109 s each on 16 vCPUs (AMD EPYC, Intel Xeon).", "RPBE single point on a slab in our DFT code, with a search for lower electronic states, 2 runs (93 to 100 atoms): 44 to 45 s each on 16 vCPUs (AMD EPYC).", "rev-vdW-DF2 force constants of an adsorbate by finite differences in our DFT code, 2 runs (100 atoms): 493 to 1,213 s each on 16 vCPUs (AMD EPYC, Intel Xeon)."]}